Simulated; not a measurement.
{"material": "amorphous Si₀.₆Ga₀.₄O₁.₈ on monolayer MoS₂", "family": "amorphous insulators on monolayer channels", "design": {"channel": "MoS2", "host": "Si", "guest": "Ga", "share": 0.4, "nitrogen": 0}, "what": "one cell of amorphous Si₀.₆Ga₀.₄O₁.₈", "formula": "Ga16O72Si24", "method": "Quenched from the melt with the learned potential PET-MAD, which also gave the vibrations, and relaxed with its cell in r²SCAN (our DFT code). The gap with vibrations is from one snapshot, so its difference from the gap at rest is noisy. A gap is at Γ. It passes over one filled level for every 20 anions, and up to as many empty ones that are spread over fewer than ten atoms. The optical permittivity is from r²SCAN in VASP.", "check_against_measurements": {"summary": "This method failed its check, against 20 barriers for holes by photoemission on MoS₂ and WS₂ of one or more layers. A change of insulator was 1.31 eV off (root mean square), where 0.5 was allowed and predicting no change gives 1.28. The values were 1.0 eV off, and the worst, one each of TiO₂ and ZnO, 2.5 eV. Three changes of channel on silica were 0.95 eV off, against 0.57. Six conduction edges by internal photoemission were from 0.4 eV too low to 1.4 eV too high. These figures are from before hydrogen was tethered to the anions in the melt. The channel's gap, which the barrier for electrons subtracts, is unchecked, as are the density, the permittivity and the bonds.", "properties": {}}, "caveats": ["By our own rule, a cell is partly crystallised if its cations' strongest Bragg peak is over half a perfect crystal's. Glassy ones have 0.15 to 0.4 of it, and some lie between.", "The hybrid's gaps of these glasses can miss those of real films by about 2 eV either way. Silica's is 9.9 eV against a measured 8.9 (Afanas'ev and Stesmans, 2000)."], "quench_ps": 14.1, "partly_crystallised": false, "density_g_cm3": 3.014, "optical_permittivity_zz": 2.42, "gap_ev": {"r2scan": 3.74, "hse06": 4.942, "dielectric_dependent_pbe0": 7.421, "dielectric_dependent_pbe0_with_vibrations": 7.961}, "cations": {"Ga": {"anions_around": 4.125, "median_bond_angstrom": 1.855}, "Si": {"anions_around": 4.0, "median_bond_angstrom": 1.617}}, "largest_force_left_ev_angstrom": 0.032, "structure_from_learned_potential": {"lattice_angstrom": [[11.777, 0.0, 0.0], [0.0, 11.777, 0.0], [0.0, 0.0, 11.777]], "sites_fractional": [["O", 0.5297, 0.6554, 0.875], ["O", 0.8977, 0.1397, 0.0833], ["O", 0.7411, 0.2706, 0.0014], ["Si", 0.9366, 0.6737, 0.2101], ["Ga", 0.1821, 0.09, 0.4735], ["O", 0.2642, 0.7461, 0.5642], ["O", 0.9779, 0.0068, 0.8689], ["Si", 0.2689, 0.437, 0.1612], ["Ga", 0.5023, 0.6234, 0.5398], ["O", 0.0426, 0.1645, 0.4544], ["Ga", 0.7241, 0.2206, 0.8569], ["O", 0.1774, 0.3362, 0.1192], ["O", 0.1446, 0.5962, 0.4289], ["Ga", 0.8482, 0.9803, 0.959], ["Ga", 0.2046, 0.2286, 0.232], ["Ga", 0.3355, 0.4023, 0.9167], ["Si", 0.7523, 0.9726, 0.2202], ["O", 0.6756, 0.2739, 0.2863], ["Si", 0.7502, 0.7592, 0.3705], ["O", 0.1865, 0.3763, 0.8751], ["O", 0.6746, 0.7212, 0.7132], ["O", 0.8772, 0.2744, 0.3891], ["Si", 0.3889, 0.789, 0.6083], ["Si", 0.2605, 0.8881, 0.3243], ["O", 0.0315, 0.5049, 0.7402], ["O", 0.3581, 0.9716, 0.987], ["O", 0.2097, 0.8963, 0.1971], ["Ga", 0.9238, 0.2302, 0.6754], ["O", 0.962, 0.327, 0.9826], ["O", 0.015, 0.963, 0.1272], ["O", 0.8816, 0.6537, 0.6586], ["O", 0.8726, 0.0422, 0.2839], ["O", 0.8595, 0.3438, 0.1796], ["O", 0.8371, 0.8732, 0.6905], ["O", 0.0474, 0.7465, 0.1755], ["Si", 0.6277, 0.1501, 0.3195], ["Si", 0.5172, 0.9646, 0.7412], ["O", 0.8949, 0.6142, 0.8807], ["O", 0.3997, 0.3183, 0.5004], ["O", 0.3459, 0.4696, 0.057], ["O", 0.9101, 0.8265, 0.948], ["Ga", 0.108, 0.2959, 0.9798], ["O", 0.1803, 0.9458, 0.4203], ["O", 0.9795, 0.3401, 0.5753], ["O", 0.384, 0.2731, 0.7191], ["O", 0.3314, 0.143, 0.1623], ["Si", 0.1039, 0.8579, 0.1205], ["Si", 0.2626, 0.6656, 0.4504], ["O", 0.6951, 0.1066, 0.4297], ["O", 0.1417, 0.8379, 0.9904], ["Si", 0.4615, 0.2096, 0.811], ["O", 0.7145, 0.7384, 0.9412], ["O", 0.6178, 0.5325, 0.5136], ["O", 0.1678, 0.1493, 0.9664], ["O", 0.3777, 0.964, 0.3124], ["Ga", 0.4084, 0.4198, 0.3894], ["Ga", 0.3201, 0.115, 0.0051], ["O", 0.1945, 0.5329, 0.2247], ["Ga", 0.848, 0.1153, 0.442], ["O", 0.3209, 0.3641, 0.268], ["O", 0.3658, 0.5686, 0.4591], ["Si", 0.9715, 0.0785, 0.1831], ["O", 0.4302, 0.6709, 0.6808], ["O", 0.8654, 0.0985, 0.5978], ["O", 0.0627, 0.2179, 0.7529], ["O", 0.4063, 0.9033, 0.6787], ["O", 0.2148, 0.3706, 0.6124], ["O", 0.6536, 0.0665, 0.2136], ["O", 0.1765, 0.9498, 0.8011], ["O", 0.5343, 0.4708, 0.3178], ["Si", 0.9707, 0.6227, 0.7622], ["Si", 0.3145, 0.2776, 0.5998], ["Si", 0.6422, 0.5296, 0.3768], ["Si", 0.7901, 0.7539, 0.6412], ["O", 0.7857, 0.9361, 0.0958], ["O", 0.0665, 0.1604, 0.2293], ["Ga", 0.2768, 0.8751, 0.9035], ["Si", 0.7913, 0.3437, 0.2967], ["O", 0.0568, 0.729, 0.7739], ["Ga", 0.117, 0.3814, 0.7283], ["O", 0.0804, 0.3847, 0.368], ["Ga", 0.7665, 0.0097, 0.6964], ["O", 0.3184, 0.7346, 0.8594], ["O", 0.6603, 0.6608, 0.3358], ["O", 0.8116, 0.2846, 0.7533], ["Ga", 0.0426, 0.857, 0.8539], ["Si", 0.3776, 0.098, 0.2883], ["O", 0.3736, 0.5087, 0.817], ["Si", 0.0991, 0.5186, 0.3243], ["O", 0.7573, 0.0584, 0.8515], ["O", 0.5652, 0.8736, 0.8341], ["O", 0.9818, 0.5552, 0.2655], ["O", 0.4803, 0.7736, 0.5071], ["O", 0.8729, 0.734, 0.3145], ["O", 0.7593, 0.7682, 0.5065], ["O", 0.2833, 0.7547, 0.3473], ["Si", 0.4058, 0.6395, 0.8194], ["O", 0.2697, 0.1572, 0.3564], ["O", 0.7141, 0.8782, 0.3109], ["O", 0.4575, 0.0731, 0.8015], ["Si", 0.6235, 0.748, 0.8398], ["Si", 0.0071, 0.2993, 0.4499], ["Ga", 0.1067, 0.0878, 0.8315], ["O", 0.2627, 0.149, 0.5871], ["O", 0.8579, 0.6589, 0.0985], ["O", 0.3908, 0.2433, 0.9321], ["Si", 0.8446, 0.7057, 0.9683], ["O", 0.4918, 0.1574, 0.3294], ["O", 0.617, 0.0031, 0.6574], ["O", 0.5837, 0.2606, 0.8148], ["O", 0.7622, 0.4656, 0.3487], ["Si", 0.862, 0.2758, 0.0587]]}, "structure_after_r2scan": {"lattice_angstrom": [[12.139, 0.018, -0.099], [0.018, 11.524, 0.116], [-0.099, 0.116, 11.588]], "sites_fractional": [["O", 0.5293, 0.6552, 0.8834], ["O", 0.8993, 0.148, 0.0832], ["O", 0.7517, 0.2882, 0.9953], ["Si", 0.9367, 0.6744, 0.2194], ["Ga", 0.1912, 0.0873, 0.4804], ["O", 0.2747, 0.7462, 0.5636], ["O", 0.9764, 0.0066, 0.8661], ["Si", 0.263, 0.4411, 0.1601], ["Ga", 0.5078, 0.6251, 0.5407], ["O", 0.0559, 0.1599, 0.4627], ["Ga", 0.7226, 0.2312, 0.8544], ["O", 0.1767, 0.3353, 0.1187], ["O", 0.157, 0.5891, 0.4331], ["Ga", 0.85, 0.9793, 0.9532], ["Ga", 0.1978, 0.2242, 0.234], ["Ga", 0.3311, 0.402, 0.9142], ["Si", 0.7504, 0.9746, 0.2132], ["O", 0.6841, 0.2737, 0.2781], ["Si", 0.7475, 0.7586, 0.3691], ["O", 0.1876, 0.3765, 0.8677], ["O", 0.6714, 0.7129, 0.7151], ["O", 0.883, 0.2659, 0.3855], ["Si", 0.3958, 0.7926, 0.6063], ["Si", 0.2636, 0.8884, 0.3237], ["O", 0.025, 0.4982, 0.7376], ["O", 0.3494, 0.9673, 0.9847], ["O", 0.2039, 0.9028, 0.1982], ["Ga", 0.9173, 0.2361, 0.6728], ["O", 0.9679, 0.3382, 0.9826], ["O", 0.0103, 0.9633, 0.124], ["O", 0.8742, 0.6504, 0.6604], ["O", 0.8677, 0.0413, 0.2812], ["O", 0.8635, 0.3552, 0.1796], ["O", 0.8253, 0.8721, 0.6967], ["O", 0.0447, 0.7484, 0.1863], ["Si", 0.6255, 0.1517, 0.3088], ["Si", 0.5212, 0.9675, 0.7428], ["O", 0.8964, 0.6054, 0.8845], ["O", 0.4, 0.3135, 0.5012], ["O", 0.3334, 0.4769, 0.0524], ["O", 0.908, 0.8221, 0.9469], ["Ga", 0.108, 0.3003, 0.9755], ["O", 0.1921, 0.9417, 0.4261], ["O", 0.9806, 0.3419, 0.5701], ["O", 0.3884, 0.2782, 0.7229], ["O", 0.3228, 0.145, 0.1605], ["Si", 0.1004, 0.8585, 0.1238], ["Si", 0.2707, 0.6624, 0.4507], ["O", 0.687, 0.1029, 0.4239], ["O", 0.1366, 0.8325, 0.9928], ["Si", 0.4641, 0.2138, 0.8187], ["O", 0.7182, 0.7278, 0.9431], ["O", 0.6216, 0.5338, 0.5197], ["O", 0.165, 0.1491, 0.9643], ["O", 0.3778, 0.9646, 0.3103], ["Ga", 0.4126, 0.4189, 0.3884], ["Ga", 0.3139, 0.1135, 0.003], ["O", 0.184, 0.5352, 0.2191], ["Ga", 0.834, 0.1122, 0.4388], ["O", 0.3209, 0.3723, 0.2687], ["O", 0.3744, 0.5674, 0.4601], ["Si", 0.9683, 0.0788, 0.1839], ["O", 0.4388, 0.6737, 0.6828], ["O", 0.86, 0.0993, 0.5944], ["O", 0.0533, 0.2204, 0.7524], ["O", 0.4122, 0.9077, 0.6789], ["O", 0.2172, 0.3689, 0.6093], ["O", 0.6533, 0.0694, 0.2014], ["O", 0.1688, 0.9465, 0.7984], ["O", 0.5406, 0.4631, 0.3232], ["Si", 0.9654, 0.6172, 0.7625], ["Si", 0.3176, 0.2766, 0.6028], ["Si", 0.6449, 0.5254, 0.3817], ["Si", 0.7828, 0.7511, 0.6441], ["O", 0.787, 0.9371, 0.0901], ["O", 0.0643, 0.155, 0.2352], ["Ga", 0.268, 0.87, 0.9026], ["Si", 0.7957, 0.3445, 0.2963], ["O", 0.0496, 0.7251, 0.7728], ["Ga", 0.115, 0.3787, 0.7184], ["O", 0.0856, 0.3771, 0.3656], ["Ga", 0.7608, 0.0143, 0.6952], ["O", 0.3204, 0.7322, 0.8585], ["O", 0.6626, 0.6576, 0.3323], ["O", 0.7986, 0.2875, 0.7364], ["Ga", 0.0379, 0.8534, 0.8546], ["Si", 0.3773, 0.1023, 0.2863], ["O", 0.3805, 0.5062, 0.8142], ["Si", 0.1023, 0.5164, 0.328], ["O", 0.7594, 0.0653, 0.8501], ["O", 0.5732, 0.8732, 0.8356], ["O", 0.9822, 0.5564, 0.2832], ["O", 0.4832, 0.7785, 0.5041], ["O", 0.8692, 0.7374, 0.3185], ["O", 0.7525, 0.7697, 0.5072], ["O", 0.2865, 0.751, 0.342], ["Si", 0.4102, 0.6396, 0.8215], ["O", 0.2744, 0.1595, 0.3594], ["O", 0.7105, 0.8793, 0.3057], ["O", 0.4657, 0.0748, 0.8087], ["Si", 0.6251, 0.7426, 0.8434], ["Si", 0.0121, 0.2912, 0.4482], ["Ga", 0.1024, 0.087, 0.8297], ["O", 0.2693, 0.1442, 0.5981], ["O", 0.8629, 0.6535, 0.1043], ["O", 0.3885, 0.2432, 0.9366], ["Si", 0.846, 0.6984, 0.9705], ["O", 0.4931, 0.1625, 0.3148], ["O", 0.615, 0.0105, 0.6563], ["O", 0.581, 0.269, 0.8307], ["O", 0.7632, 0.4615, 0.359], ["Si", 0.8684, 0.2877, 0.0566]]}, "run_times": ["r²SCAN and HSE06 on the channel in our DFT code, 2 runs (3 to 12 atoms): 8 to 30 s each on 16 vCPUs (AMD EPYC, Intel Xeon).", "melt, quench and vibrations of the glass with PET-MAD, 6 runs (112 atoms): 2,393 to 4,398 s each on 4 vCPUs (AMD EPYC).", "r²SCAN relaxation of the glass in our DFT code, 6 runs (112 atoms): 117 to 2,294 s each on 16 vCPUs (AMD EPYC, Intel Xeon).", "levels of the glass in our DFT code, once with HSE06 and twice with dielectric-dependent PBE0, 6 runs (112 atoms): 257 to 358 s each on 16 vCPUs (AMD EPYC).", "melt and quench of the film with PET-MAD, 16 runs (138 atoms): 972 to 2,376 s each on 4 vCPUs (AMD EPYC, Intel Xeon).", "relaxation of the sheet on the film with PET-MAD and D3, 16 runs (174 atoms): 334 to 1,632 s each on 4 vCPUs (AMD EPYC, Intel Xeon).", "r²SCAN+rVV10 relaxation of the stack in our DFT code, 16 runs (174 atoms): 50 to 188 s each on 16 vCPUs (AMD EPYC, Intel Xeon)."]}